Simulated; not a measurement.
{"formula": "Ca3SiO5", "space_group": "R3m", "property": "Raman spectrum", "method": {"name": "harmonic modes at Γ, from force constants, Born charges and Raman tensors by perturbation theory in r²SCAN, with Placzek's formula for a powder's areas at 532 nm and 300 K, off resonance", "program": "The DFT code, with our own scripts for the modes, their symmetries and their areas", "known_error": "In our tests on 40 insulators, half of 110 measured Raman lines were met within 1.4%, and nine in ten within 7%; none of those crystals had an imaginary mode at Γ."}, "notes": ["Strongest means of largest area. Widths aren't calculated, and a narrow line may stand taller.", "A mode whose frequency is imaginary or zero has no Raman strength.", "Only a few kinds of bond are examined in naming a mode's motion, so it may also stretch others.", "Polar modes are given at their transverse frequencies, with only the Raman area that is scattered within about 15 cm⁻¹ of those. Their longitudinal and oblique waves scatter at other frequencies, and are left out of the lines, the total and the shares.", "A negative frequency is an imaginary one.", "Stability away from Γ wasn't calculated.", "The remaining notes are on the crystal's structure and ground state.", "A crystal with this formula and space group has been made, but this one began from another, predicted structure, and needn't have the same arrangement of atoms.", "The gap in r²SCAN is typically 20 to 30% too narrow, by our tests."], "caution": "Some of these results are doubtful; see the notes after them.", "values": {"lines_allowed_by_symmetry": 46, "strongest_line_cm-1": null, "strongest_line_percent_of_area": null, "strongest_line_efficiency_1e-9_per_cm_per_sr": null, "total_efficiency_1e-9_per_cm_per_sr": null, "lines": [{"frequency_cm-1": -58, "symmetry": "E", "area_percent_of_strongest": null, "kinetic_energy_and_motion": "O 62%, Ca 37%; turns SiO₄ groups"}, {"frequency_cm-1": 87, "symmetry": "E", "area_percent_of_strongest": null, "kinetic_energy_and_motion": "Ca 74%, O 25%"}, {"frequency_cm-1": 141, "symmetry": "E", "area_percent_of_strongest": null, "kinetic_energy_and_motion": "Ca 72%, O 26%"}, {"frequency_cm-1": 147, "symmetry": "A1", "area_percent_of_strongest": null, "kinetic_energy_and_motion": "O 59%, Si 23%, Ca 18%; shifts SiO₄ groups"}, {"frequency_cm-1": 158, "symmetry": "E", "area_percent_of_strongest": null, "kinetic_energy_and_motion": "Ca 48%, O 43%"}, {"frequency_cm-1": 159, "symmetry": "E", "area_percent_of_strongest": null, "kinetic_energy_and_motion": "O 53%, Ca 42%"}, {"frequency_cm-1": 168, "symmetry": "E", "area_percent_of_strongest": null, "kinetic_energy_and_motion": "O 67%, Ca 31%; turns SiO₄ groups"}, {"frequency_cm-1": 182, "symmetry": "E", "area_percent_of_strongest": null, "kinetic_energy_and_motion": "Ca 79%"}, {"frequency_cm-1": 185, "symmetry": "A1", "area_percent_of_strongest": null, "kinetic_energy_and_motion": "Ca 65%, O 30%"}, {"frequency_cm-1": 198, "symmetry": "E", "area_percent_of_strongest": null, "kinetic_energy_and_motion": "Ca 59%, O 27%"}, {"frequency_cm-1": 205, "symmetry": "E", "area_percent_of_strongest": null, "kinetic_energy_and_motion": "Ca 47%, O 38%, Si 15%"}, {"frequency_cm-1": 223, "symmetry": "E", "area_percent_of_strongest": null, "kinetic_energy_and_motion": "Ca 56%, O 41%"}, {"frequency_cm-1": 233, "symmetry": "A1", "area_percent_of_strongest": null, "kinetic_energy_and_motion": "O 65%, Ca 20%, Si 16%"}, {"frequency_cm-1": 241, "symmetry": "A1", "area_percent_of_strongest": null, "kinetic_energy_and_motion": "Ca 72%, O 16%"}, {"frequency_cm-1": 251, "symmetry": "E", "area_percent_of_strongest": null, "kinetic_energy_and_motion": "Ca 75%, O 19%"}, {"frequency_cm-1": 260, "symmetry": "A1", "area_percent_of_strongest": null, "kinetic_energy_and_motion": "Ca 48%, O 36%, Si 16%"}, {"frequency_cm-1": 272, "symmetry": "A1", "area_percent_of_strongest": null, "kinetic_energy_and_motion": "Ca 71%, O 24%"}, {"frequency_cm-1": 282, "symmetry": "A1", "area_percent_of_strongest": null, "kinetic_energy_and_motion": "O 48%, Ca 43%"}, {"frequency_cm-1": 284, "symmetry": "E", "area_percent_of_strongest": null, "kinetic_energy_and_motion": "Ca 64%, O 33%"}, {"frequency_cm-1": 295, "symmetry": "E", "area_percent_of_strongest": null, "kinetic_energy_and_motion": "O 48%, Ca 46%"}, {"frequency_cm-1": 302, "symmetry": "E", "area_percent_of_strongest": null, "kinetic_energy_and_motion": "O 78%, Ca 19%"}, {"frequency_cm-1": 303, "symmetry": "A1", "area_percent_of_strongest": null, "kinetic_energy_and_motion": "Ca 71%, O 28%"}, {"frequency_cm-1": 317, "symmetry": "E", "area_percent_of_strongest": null, "kinetic_energy_and_motion": "Ca 59%, O 40%"}, {"frequency_cm-1": 337, "symmetry": "A1", "area_percent_of_strongest": null, "kinetic_energy_and_motion": "Ca 71%, O 29%"}, {"frequency_cm-1": 338, "symmetry": "E", "area_percent_of_strongest": null, "kinetic_energy_and_motion": "O 83%, Ca 16%"}, {"frequency_cm-1": 374, "symmetry": "E", "area_percent_of_strongest": null, "kinetic_energy_and_motion": "O 97%; bends SiO₄ groups"}, {"frequency_cm-1": 375, "symmetry": "A1", "area_percent_of_strongest": null, "kinetic_energy_and_motion": "O 62%, Ca 34%"}, {"frequency_cm-1": 397, "symmetry": "E", "area_percent_of_strongest": null, "kinetic_energy_and_motion": "O 98%; bends SiO₄ groups"}, {"frequency_cm-1": 426, "symmetry": "E", "area_percent_of_strongest": null, "kinetic_energy_and_motion": "O 93%; bends SiO₄ groups"}, {"frequency_cm-1": 427, "symmetry": "A1", "area_percent_of_strongest": null, "kinetic_energy_and_motion": "O 76%, Ca 19%"}, {"frequency_cm-1": 453, "symmetry": "E", "area_percent_of_strongest": null, "kinetic_energy_and_motion": "O 96%"}, {"frequency_cm-1": 499, "symmetry": "A1", "area_percent_of_strongest": null, "kinetic_energy_and_motion": "O 72%, Si 25%; bends SiO₄ groups"}, {"frequency_cm-1": 513, "symmetry": "E", "area_percent_of_strongest": null, "kinetic_energy_and_motion": "O 70%, Si 27%; bends SiO₄ groups"}, {"frequency_cm-1": 535, "symmetry": "A1", "area_percent_of_strongest": null, "kinetic_energy_and_motion": "O 71%, Si 27%; bends SiO₄ groups"}, {"frequency_cm-1": 537, "symmetry": "E", "area_percent_of_strongest": null, "kinetic_energy_and_motion": "O 70%, Si 26%; bends SiO₄ groups"}, {"frequency_cm-1": 542, "symmetry": "E", "area_percent_of_strongest": null, "kinetic_energy_and_motion": "O 70%, Si 27%; bends SiO₄ groups"}, {"frequency_cm-1": 546, "symmetry": "A1", "area_percent_of_strongest": null, "kinetic_energy_and_motion": "O 77%, Si 16%; bends SiO₄ groups"}, {"frequency_cm-1": 806, "symmetry": "A1", "area_percent_of_strongest": null, "kinetic_energy_and_motion": "O 87%; stretches Si–O"}, {"frequency_cm-1": 878, "symmetry": "A1", "area_percent_of_strongest": null, "kinetic_energy_and_motion": "O 73%, Si 27%; stretches Si–O"}, {"frequency_cm-1": 884, "symmetry": "A1", "area_percent_of_strongest": null, "kinetic_energy_and_motion": "O 94%; stretches Si–O"}, {"frequency_cm-1": 893, "symmetry": "E", "area_percent_of_strongest": null, "kinetic_energy_and_motion": "O 56%, Si 43%; stretches Si–O antisymmetrically"}, {"frequency_cm-1": 899, "symmetry": "A1", "area_percent_of_strongest": null, "kinetic_energy_and_motion": "O 99%; stretches Si–O symmetrically"}, {"frequency_cm-1": 939, "symmetry": "A1", "area_percent_of_strongest": null, "kinetic_energy_and_motion": "O 56%, Si 44%; stretches Si–O antisymmetrically"}, {"frequency_cm-1": 940, "symmetry": "E", "area_percent_of_strongest": null, "kinetic_energy_and_motion": "O 59%, Si 41%; stretches Si–O antisymmetrically"}, {"frequency_cm-1": 960, "symmetry": "E", "area_percent_of_strongest": null, "kinetic_energy_and_motion": "O 60%, Si 40%; stretches Si–O antisymmetrically"}, {"frequency_cm-1": 1025, "symmetry": "A1", "area_percent_of_strongest": null, "kinetic_energy_and_motion": "O 64%, Si 36%; stretches Si–O antisymmetrically"}], "optical_modes_by_where_symmetry_allows_them": {"Raman and infrared": "20A1 + 26E", "neither Raman nor infrared": "6A2"}, "mean_electronic_permittivity": 3.03}, "structure": {"cell": {"a": 7.098, "c": 25.669}, "sites": [["Ca", "9b", 0.1509, 0.8491, 0], ["Ca", "9b", 0.1728, 0.8272, 0.7697], ["Ca", "9b", 0.1739, 0.8261, 0.5475], ["Si", "3a", 0, 0, 0.2243], ["Si", "3a", 0, 0, 0.44], ["Si", "3a", 0, 0, 0.6598], ["O", "3a", 0, 0, 0.0568], ["O", "3a", 0, 0, 0.2891], ["O", "3a", 0, 0, 0.5028], ["O", "3a", 0, 0, 0.5968], ["O", "3a", 0, 0, 0.8099], ["O", "3a", 0, 0, 0.938], ["O", "9b", 0.1249, 0.8751, 0.6805], ["O", "9b", 0.2081, 0.7919, 0.0865], ["O", "9b", 0.2084, 0.7916, 0.8685]], "relaxed_in": "r²SCAN", "starting_structure": "a calculated one from the Materials Project"}, "ground_state": {"method": "r²SCAN", "program": "dft", "energy_above_hull_meV_per_atom": 64, "magnetic_order": "none"}, "notes_on_the_results": {"notes": ["By the unsettled areas, the line of largest area above 50 cm⁻¹, at 899 cm⁻¹ and of symmetry A1, has an efficiency of 19.9 × 10⁻⁹ per cm and steradian, and 28% of the area of all the transverse lines above 50 cm⁻¹. Together, they have 71.6 × 10⁻⁹ per cm and steradian.", "No strongest line or area counts as a value, since the structure is unstable as calculated.", "In the vibration at 899 cm⁻¹, with the largest move of an atom taken as 0.1 Å, the first-order changes of length include 0.00 to +0.11 Å for Si–O (1.61 to 1.66 Å long, and changing most at 1.62) and −0.06 to +0.01 Å for Ca–O (2.30 to 2.68 Å long, and changing most at 2.33).", "For the three strongest lines by the unsettled areas, the sites with at least 15% of the kinetic energy are: O8 (50%) and O7 (33%) in the A1 line at 899 cm⁻¹; O2 (53%) and O9 (34%) in the A1 line at 806 cm⁻¹; Ca2 (46%), O6 (25%) and Ca1 (24%) in the A1 line at 337 cm⁻¹. An element's sites are numbered in the structure's order.", "An imaginary frequency means that in r²SCAN the crystal would distort along that vibration. Moving the atoms along the vibration at 58i cm⁻¹ would lower the space group to Cm, or further, depending on how its components are combined.", "An imaginary mode, A2 at 38i cm⁻¹, isn't Raman-active, and so isn't among the lines.", "The remaining notes are on the crystal's structure and ground state.", "Another structure of this formula, one from the Materials Project in space group P-1, lies 49 meV per atom below the crystal."]}, "run_times": {"this_property": ["r²SCAN DFPT Γ-point phonons, permittivity and Born charges with their ground state (27 atoms, 25 k-points, further k-points of its own for the field's response): 39 s on 16 vCPUs (AMD EPYC).", "r²SCAN DFPT Raman tensors and χ⁽²⁾ with their ground state (27 atoms, 3×3×3 k-mesh, further k-points of its own for the field's response): 70 s on 16 vCPUs (AMD EPYC).", "Together these used 29 vCPU-minutes."]}}